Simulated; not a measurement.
{"formula": "Y8AgGe5", "space_group": "I-4", "property": "relaxed structure and formation energy", "method": {"name": "r²SCAN", "program": "dft", "known_error": "On alloys and other crystals with few anions or none in our tests, it missed measured formation enthalpies by 0.05 eV per atom and volumes by 1.5% on average. Its competing phases and elements may have used any of our builds. Put on one zero, their energies agreed within 0.13 meV per atom in nine of ten, but about one magnetic run in fifty ended in another state."}, "notes": ["A learned potential took the relaxation's first steps, and DFT finished it. No distortion of lower symmetry was looked for, except any that an order of spins or orbitals brings, so the crystal may be unstable against one.", "The hull is built from a list of measured and predicted phases of these elements, in the same method. Most of those were relaxed by a learned potential and then loosely by DFT, which in a few left the potential's cell as it was.", "In our tests the cohesive energies of 22 transition metals missed by 0.4 eV per atom on average, and a compound carries its elements' errors in proportion.", "The states at the Fermi level are averaged over about 0.1 eV.", "A label such as Y1 counts that element's sites, in the structure's order.", "The formation energy is relative to hcp Y (ferromagnetic in r²SCAN, unlike the real metal; the moments lower that metal by about 40 meV per Y atom), fcc Ag and diamond Ge.", "Our list of phases has no other structure of this formula, so none was compared."], "values": {"formation_energy_eV_per_atom": -0.845, "energy_above_hull_meV_per_atom": 53, "cohesive_energy_eV_per_atom": 4.79, "band_gap_eV": 0.0, "states_at_fermi_level_per_eV_per_atom": 0.51, "unenhanced_sommerfeld_coefficient_mJ_per_K2_per_mol_of_atoms": 1.2, "density_g_per_cm3": 5.63, "volume_Å3_per_atom": 24.9, "magnetic_order": "none", "dimensions_of_bonding": 3, "is_polar": false, "nearest_neighbours_Å": {"Y–Ge": 2.88, "Y–Ag": 2.94}, "neighbours": {"Y1": "5 Ge (1 at 2.89, 1 at 2.92 and 3 at 3.23 Å), 1 Ag at 2.94 Å and 3 Y (1 at 3.38, 1 at 3.42 and 1 at 3.54 Å)", "Y2": "5 Ge at 2.88 to 3.27 Å, 1 Ag at 3.33 Å and 3 Y (1 at 3.42 and 2 at 3.54 Å)", "Ag": "8 Y (4 at 2.94 and 4 at 3.33 Å)", "Ge1": "8 Y (4 at 2.88 and 4 at 3.23 Å)", "Ge2": "8 Y at 2.88 to 3.27 Å"}, "lowest_mixture_of_other_formulas": [{"formula": "Y4Ge3", "space_group": "I-43d", "share_of_atoms": 0.667, "formation_energy_eV_per_atom": -1.013, "structure_is_by_analogy": true}, {"formula": "Y5Ge3", "space_group": "P6_3/mcm", "share_of_atoms": 0.191, "formation_energy_eV_per_atom": -0.927, "structure_is_from": "the Materials Project"}, {"formula": "YAg", "space_group": "Pm-3m", "share_of_atoms": 0.143, "formation_energy_eV_per_atom": -0.323, "structure_is_from": "the Materials Project"}], "energy_above_that_mixture_meV_per_atom": 53}, "structure": {"cell": {"a": 8.84, "c": 8.922}, "sites": [["Y", "8g", 0.0659, 0.3202, 0.9415], ["Y", "8g", 0.0689, 0.1881, 0.3158], ["Ag", "2a", 0, 0, 0], ["Ge", "2c", 0, 0.5, 0.25], ["Ge", "8g", 0.1292, 0.2508, 0.6273]], "relaxed_in": "r²SCAN", "before_relaxation": {"source": "a guess, made by putting other elements into a known structure and scaling its cell", "space_group": "I-4", "cell": {"a": 8.878, "c": 8.956}, "sites": [["Y", "8g", 0.0695, 0.3267, 0.9427], ["Y", "8g", 0.0745, 0.186, 0.3138], ["Ag", "2a", 0, 0, 0], ["Ge", "2c", 0, 0.5, 0.25], ["Ge", "8g", 0.1263, 0.2491, 0.6277]]}}, "notes_on_the_results": {"notes": ["No lower state came from starting with parallel or opposed spins."]}, "run_times": {"relaxation_and_ground_state": ["The learned potential PET-MAD, first guess at the structure, which DFT may not use (14 atoms): 12 s on 4 vCPUs (AMD EPYC).", "r²SCAN single point, 2 runs (14 atoms): 12 s (96 k-points, light settings) and 26 s (3×3×3 k-mesh, spin-polarised) on 4 vCPUs (AMD EPYC).", "r²SCAN single point, 9 runs: from 11 s (14 atoms, 96 k-points, spin-polarised, light settings) to 65 s (28 atoms, 48 k-points, spin-polarised, light settings) on 16 vCPUs, summing to 3.7 min.", "r²SCAN relaxation (14 atoms, 108 k-points, 6 steps): 20 s on 16 vCPUs (AMD EPYC).", "r²SCAN single point with band energies (14 atoms, 5×5×5 k-mesh, bands at 128 k-points): 24 s on 16 vCPUs (AMD EPYC).", "Together these used 75 vCPU-minutes."]}}